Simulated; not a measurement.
{"formula": "Zr2Ag2GeSiAs2", "space_group": "P-4m2", "property": "band gap", "method": {"name": "HSE06, without phonons or spin–orbit coupling", "program": "dft", "known_error": "In our tests HSE06 closed several narrow gaps, of up to 0.3 eV, and an optical one of 0.75 eV. A zero can also be false where the real crystal has a lower symmetry."}, "values": {"band_gap_eV": 0.0}, "structure": {"cell": {"a": 3.764, "c": 10.287}, "sites": [["Zr", "2g", 0, 0.5, 0.2906], ["Ag", "1a", 0, 0, 0], ["Ag", "1b", 0.5, 0.5, 0], ["Ge", "1c", 0.5, 0.5, 0.5], ["Si", "1d", 0, 0, 0.5], ["As", "2g", 0, 0.5, 0.7966]], "relaxed_in": "r²SCAN", "starting_structure": "a calculated one from the Open Quantum Materials Database"}, "ground_state": {"method": "r²SCAN", "program": "dft", "energy_above_hull_meV_per_atom": 104, "band_gap_eV": 0.0, "magnetic_order": "none"}, "run_times": {"this_property": ["HSE06 single point with band energies (8 atoms, 147 k-points, bands at 11 k-points): 37 s on 16 vCPUs (Intel Xeon)."]}}